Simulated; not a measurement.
{"formula": "CaF2", "space_group": "Fm-3m", "property": "sound speeds, the Debye temperature, and rough estimates of the thermal conductivity", "method": {"name": "Christoffel's equation for sound, starting from the crystal as relaxed in revTPSS", "program": "VASP 6.6.1", "run_in": "revTPSS", "by_quantity": ["Debye temperature, longitudinal speed of sound, transverse speed of sound: revTPSS, from the elastic constants"], "in_general": "The elastic constants, from strained cells in the ground state's own method, give the speeds and the Debye temperature. Cahill's model gives the conductivity of a glass, and Slack's formula a rough one for the crystal, with no scattering calculated and the anharmonicity guessed from Poisson's ratio. In our test on 51 measured crystals, with r²SCAN's elastic constants, Slack's was typically off by a factor of 2.6, either way. The ground state's own program gives the stresses. Our own scripts fit the elastic constants to them, and apply the published formulas."}, "structure": {"cell": {"a": 5.467}, "sites": [["Ca", "4a", 0, 0, 0], ["F", "8c", 0.25, 0.25, 0.25]], "relaxed_in": "revTPSS", "starting_structure": "a measured one from the Crystallography Open Database"}, "values": {"longitudinal_sound_speed_of_a_polycrystal_in_km/s": 6.56, "shear_sound_speed_of_a_polycrystal_in_km/s": 3.62, "Debye_mean_of_the_sound_speeds_in_km/s": 4.01, "highest_sound_speed_in_any_direction_in_km/s": 7.08, "lowest_sound_speed_in_any_direction_in_km/s": 3.23, "acoustic_impedance_of_a_polycrystal_in_MRayl": 20.8, "Debye_temperature_from_the_elastic_constants_in_K": 500, "least_lattice_thermal_conductivity_at_300_K_by_Cahill's_model_in_W/(m_K)": 1.13, "lattice_thermal_conductivity_at_300_K_by_Slack's_formula_in_W/(m_K)": 14.3}, "notes_on_the_results": {"notes": ["Sound, from the elastic constants by VASP's revTPSS: in a polycrystal 6.56 km/s lengthwise and 3.62 in shear, from a bulk modulus of 80.9 GPa, a shear modulus of 41.7 GPa and a density of 3.17 g/cm³. Its acoustic impedance is 20.8 MRayl.", "The three waves' speeds in km/s are 7.08, 3.23 and 3.23 along a. Over all directions they range from 3.23 to 7.08.", "Debye temperature: 500 K, from a mean speed of 4.01 km/s, which is over the single crystal's directions and weights the slowest waves most.", "Cahill's model gives 1.13 W/(m K) at 300 K for the conductivity that its lattice would have as a glass, which is roughly the least that it could have.", "Slack's formula gives 14 W/(m K) at 300 K, for 3 atoms in the primitive cell and a Grüneisen parameter of 1.66, which is only guessed from Poisson's ratio, 0.28. No scattering of phonons was calculated."]}, "run_times": {"this_calculation": ["The learned potential PET-OMat, finite-difference Hessian to precondition DFT's relaxation, 2 runs (3 atoms): 10 s each on 4 vCPUs (Intel Xeon).", "VASP, revTPSS relaxation in a fixed cell for the elastic constants, 2 runs (3 atoms, 432 k-points, 2 steps): 75 to 76 s each on 4 vCPUs (AMD EPYC).", "Together these used 11 vCPU-minutes."]}}